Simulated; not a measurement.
{"formula": "Fe3Ni2Ir", "space_group": "Cmmm", "property": "altermagnetism and spin splitting", "method": {"name": "r²SCAN", "program": "dft", "known_error": "Its classing of a given order agreed with a second analysis for all 137 antiferromagnets in our tests, so it is as sure as the calculated order and structure."}, "notes": ["The values leave out spin–orbit coupling.", "The remaining notes are on the crystal's structure and ground state.", "r²SCAN puts the magnetic metals Cr, Fe and Co too low in energy beside many of their compounds, so one that has been made can seem unstable, most of all where that element is among its competing phases.", "r²SCAN can give a metal moments that are too large, or that the real one lacks, and can choose the wrong order."], "values": {"is_altermagnet": false, "largest_spin_moment_within_a_sphere_μB": 3.0}, "structure": {"cell": {"a": 3.651, "b": 10.927, "c": 7.156}, "sites": [["Fe", "4k", 0, 0, 0.2397], ["Fe", "8n", 0, 0.335, 0.2396], ["Ni", "2b", 0.5, 0, 0], ["Ni", "2c", 0.5, 0, 0.5], ["Ni", "4i", 0, 0.167, 0], ["Ir", "4j", 0, 0.1601, 0.5]], "relaxed_in": "r²SCAN", "starting_structure": "a calculated one from the Alexandria database"}, "ground_state": {"method": "r²SCAN", "program": "dft", "energy_above_hull_meV_per_atom": 73, "magnetic_order": "antiferromagnetic"}, "notes_on_the_results": {"notes": ["In the calculated order, spins are parallel out to 3.66 Å, and opposed in all of the Fe1–Fe1 pairs at 3.73 Å and in all of the Fe2–Fe2 pairs at 3.73 Å. An element's sites are numbered as they come in the structure. The real crystal's pattern can be another.", "It isn't an altermagnet, since a translation takes one spin's atoms to the other's, which makes the two spins' bands the same at every k-point. None of the orders that were searched is one."]}}